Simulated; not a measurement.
{"formula": "CsRbMgF4", "space_group": "I4mm", "property": "band gap", "method": {"name": "HSE06, without phonons or spin–orbit coupling, but for the values that name the coupling", "program": "dft"}, "notes": ["Coordinates of k are in the reciprocal axes of the conventional cell."], "values": {"band_gap_eV": 8.23, "gap_type": "indirect", "valence_top_at": "zone-boundary point k = (0.5, 0.5, 0)", "conduction_bottom_at": "Γ", "least_direct_gap_eV": 8.47, "least_direct_gap_at": "Γ", "band_gap_with_spin_orbit_eV": 8.18}, "structure": {"cell": {"a": 4.117, "c": 14.399}, "sites": [["Cs", "2a", 0, 0, 0], ["Rb", "2a", 0, 0, 0.2964], ["Mg", "2a", 0, 0, 0.656], ["F", "2a", 0, 0, 0.5184], ["F", "2a", 0, 0, 0.7933], ["F", "4b", 0, 0.5, 0.1576]], "relaxed_in": "r²SCAN", "starting_structure": "a calculated one from the Alexandria database"}, "ground_state": {"method": "r²SCAN", "program": "dft", "energy_above_hull_meV_per_atom": 9, "band_gap_eV": 7.06, "magnetic_order": "none"}, "notes_on_the_results": {"notes": ["The gap with spin–orbit coupling is HSE06's, less the 0.05 eV that the coupling takes from the gap in r²SCAN on this structure."], "on_the_method": {"known_error": "In our tests on 19 halides to which it gave over 6 eV, HSE06 was 2 eV narrower than the measured gap on average."}}, "run_times": {"this_property": ["HSE06 single point with band energies (7 atoms, 75 k-points, bands at 4 k-points): 8 s on 16 vCPUs (Intel Xeon).", "r²SCAN+SOC single point with band energies (7 atoms, 72 k-points, with a search for the band edges over many further k-points): 5 s on 16 vCPUs (AMD EPYC).", "Together these used 3.5 vCPU-minutes.", "Of these, the runs added for a study of the band edges with spin–orbit coupling (methods run: r²SCAN+SOC) used 80 vCPU-seconds.", "A calculation may also rest on runs that weren't added for it."]}}